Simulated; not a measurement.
{"formula": "HfTi2Rh3", "space_group": "P4/mmm", "property": "Bader charges", "method": {"name": "r²SCAN, with Bader's analysis of the density", "program": "our DFT code", "known_error": "In our tests on over 100 crystals, our DFT code's and VASP's mean charges of an element differed by 0.01 e in the median, and by about 0.3 e at most, in perchlorates, where our DFT code's match a calculation with all the electrons."}, "notes": ["A Bader charge is not an oxidation state: in a salt it's usually smaller, and in an alloy it also counts how the atoms share the space.", "Our own script averages the atoms' charges, and gives any maximum of the density on a bond between two like atoms of a non-metal or metalloid to those atoms.", "Electrons between the atoms, as in an electride, count as an atom's unless the density has a maximum there.", "The values leave out spin–orbit coupling."], "structure": {"cell": {"a": 3.027, "c": 10.159}, "sites": [["Hf", "1a", 0, 0, 0], ["Ti", "2g", 0, 0, 0.3408], ["Rh", "1d", 0.5, 0.5, 0.5], ["Rh", "2h", 0.5, 0.5, 0.1936]], "relaxed_in": "r²SCAN", "starting_structure": "a calculated one from the Alexandria database"}, "values": {"mean_charges_e": {"Hf": 1.45, "Ti": 1.48, "Rh": -1.47}, "mean_basin_volumes_Å3": {"Hf": 14.1, "Ti": 9.3, "Rh": 20.1}}, "ground_state": {"method": "r²SCAN", "program": "our DFT code", "energy_above_hull_meV_per_atom": 41, "magnetic_order": "none"}, "run_times": {"this_property": ["Our DFT code, r²SCAN single point with Bader charges (6 atoms, 972 k-points): 19 s on 4 vCPUs (AMD EPYC)."]}}